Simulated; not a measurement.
{"material": "amorphous Si₆Se₉₄", "nominal_atomic_percent": {"Se": 94.0, "Si": 6.0}, "how_its_cells_were_made": "A learned potential (a NEP) cooled 6 melts of about 100 atoms (starting temperature 1200 K) at 0.7 K/ps, under 0.3 GPa, and another, PET-MAD, annealed them. VASP, in r²SCAN+rVV10 without spin, then relaxed each glass's atoms and volume at 0 K. The melts were cooled under a load, which was chosen to bring six trial glasses near their measured densities. So fast a quench leaves more disorder than a real glass has, and the composition may really crystallise or unmix.", "cell": "Number 2 of 6. One cell's values scatter about the glass's.", "atoms_in_the_cell": {"Se": 94, "Si": 6}, "structure": {"method": "A learned potential's quench, last relaxed in r²SCAN+rVV10 by our DFT code.", "cubic_cell_side_angstrom": 14.629, "positions_angstrom": {"Se": [[10.4, 6.81, 4.09], [4.53, 5.52, 2.91], [6.22, 9.74, 10.71], [1.92, 11.71, 10.77], [1.65, 5.9, 6.77], [2.49, 14.18, 5.26], [3.84, 13.01, 11.2], [1.08, 10.05, 4.63], [5.15, 6.45, 10.63], [11.47, 10.08, 5.02], [14.18, 5.12, 7.47], [9.56, 12.43, 0.7], [4.95, 11.91, 4.28], [14.53, 12.88, 11.1], [7.28, 12.91, 12.21], [0.37, 1.79, 10.75], [7.4, 3.32, 2.17], [12.03, 5.58, 0.81], [6.42, 1.22, 8.62], [9.26, 6.23, 13.28], [10.1, 11.66, 13.11], [14.29, 5.21, 1.66], [12.26, 10.89, 13.33], [7.33, 1.04, 1.66], [9.55, 6.47, 9.46], [2.48, 1.37, 9.65], [4.65, 13.28, 0.94], [5.09, 13.0, 9.17], [4.2, 4.26, 10.52], [8.11, 4.76, 11.74], [11.4, 12.19, 6.09], [10.37, 7.35, 11.44], [11.77, 14.39, 0.31], [14.29, 4.97, 10.76], [7.87, 0.4, 11.36], [6.56, 8.68, 3.35], [14.34, 8.31, 14.18], [10.71, 4.97, 2.6], [2.46, 13.97, 1.55], [13.45, 10.48, 7.97], [8.07, 8.99, 0.1], [0.63, 8.25, 1.69], [11.21, 4.01, 8.83], [0.56, 8.95, 8.26], [10.0, 0.2, 3.6], [2.1, 2.5, 7.65], [5.17, 1.36, 6.66], [1.37, 6.24, 4.47], [13.62, 7.23, 10.91], [10.98, 5.87, 6.16], [7.53, 11.1, 1.02], [5.69, 0.54, 0.03], [13.44, 13.07, 5.33], [2.21, 5.87, 13.48], [9.82, 10.49, 3.43], [7.66, 3.22, 8.98], [12.68, 2.38, 5.1], [1.35, 10.46, 2.36], [2.66, 2.11, 12.93], [3.14, 9.06, 5.31], [0.93, 0.87, 6.38], [13.41, 1.32, 9.17], [1.58, 2.51, 0.38], [10.31, 0.69, 7.34], [11.41, 9.36, 8.81], [10.39, 11.1, 9.98], [9.02, 3.37, 5.6], [13.44, 13.46, 9.14], [6.52, 0.59, 4.9], [4.08, 7.33, 8.74], [7.16, 7.21, 6.62], [10.38, 1.59, 14.19], [7.92, 8.21, 8.53], [5.12, 10.25, 12.81], [12.84, 7.04, 7.02], [5.79, 8.43, 14.01], [7.1, 3.34, 13.26], [2.76, 0.85, 3.26], [2.42, 4.52, 3.26], [13.06, 2.17, 2.77], [11.11, 1.95, 12.06], [10.11, 0.21, 10.75], [5.1, 6.02, 7.12], [6.91, 12.92, 5.09], [6.09, 4.14, 3.98], [8.13, 9.57, 4.88], [0.89, 8.59, 10.57], [13.25, 12.91, 2.99], [13.49, 4.25, 12.88], [5.3, 4.6, 14.16], [12.02, 8.71, 14.36], [7.82, 7.34, 1.98], [8.57, 12.02, 8.66], [4.18, 10.87, 6.3]], "Si": [[6.86, 11.88, 10.18], [10.5, 1.67, 5.28], [12.03, 0.16, 2.56], [3.6, 4.2, 12.71], [0.61, 4.48, 14.33], [9.61, 2.86, 7.82]]}}, "density": {"method": "The volume that VASP's r²SCAN+rVV10 gave after the learned potential's quench.", "known_error": "It was about 4% under the measured density in 32 chalcogenide glasses and films.", "g_per_cm3": 4.03}, "thermal_conductivity": {"method": "Calculated by the harmonic theory of Allen and Feldman, in r²SCAN+rVV10 without spin, by our plane-wave PAW DFT code. That relaxed the cell's atoms again at its volume, to 0.003 eV/Å, and found its force constants by perturbation theory, at 300 eV and Γ. They were interpolated to 4×4×4 wavevectors, with the long-ranged forces of the Born charges. A mode's diffusivity sums its couplings to the others by the heat flux, and we gave that sum's delta function a Gaussian's standard deviation of 0.35 meV, which is four spacings of the lower half of the modes. The modes have Bose–Einstein statistics, and the structure is frozen at every temperature. Anharmonicity, the long free paths of sound waves, any electrons' heat and a film's interfaces are left out.", "known_error": "It usually reads low, and it failed its check on changes. For about 35 chalcogenide glasses and films at room temperature, it gave a median of about 0.75 of the measured value, and 0.6 to 1.15 for eight in ten. Most bulk selenides read about 0.7, as did Ge₂Sb₂Te₅, the best-measured film, while one laboratory's films and two Te-rich glasses mostly read high. It followed the changes among bulk Ge–Ga–Se glasses, but among like tellurides it did worse than assuming none. Other temperatures are unchecked, and many such glasses soften or crystallise below 600 K.", "cautions": ["Some of these results are doubtful; see the notes after them."], "at_300_k_w_per_m_k": 0.129, "along_x_y_and_z_at_300_k_w_per_m_k": [0.121, 0.126, 0.14], "by_temperature_w_per_m_k": {"100 K": 0.12, "150 K": 0.125, "200 K": 0.127, "250 K": 0.129, "300 K": 0.129, "400 K": 0.13, "500 K": 0.13, "600 K": 0.13}, "notes_on_the_results": {"cautions": ["In this cell, some interpolated modes away from Γ are imaginary, and are left out."]}}, "dielectric_response": {"method": "Perturbation theory in r²SCAN+rVV10 by our DFT code, on one shifted k-point, with the ions' part from the harmonic modes at Γ. One soft mode can dominate that part in a cell.", "known_error": "These weren't checked against measurements, and defect levels in a quenched cell's gap can inflate them. In 99 chalcogenide cells the electronic constant was a median 6% above that of a method in VASP, and the static one 9%.", "electronic_dielectric_constant": 7.31, "static_dielectric_constant": 9.74, "mean_born_charges_e": {"Se": -0.16, "Si": 2.45}}, "run_times": ["r²SCAN+rVV10 relaxation, perturbation theory with a field and Allen–Feldman sums in our DFT code (100 atoms): 1,254 s on 16 vCPUs (AMD EPYC)."]}